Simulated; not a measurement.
{"formula": "C4H14N2O6S2Zn", "space_group": "C2/c", "property": "spin–orbit splittings at the band edges", "method": {"name": "r²SCAN with spin–orbit coupling", "program": "dft", "known_error": "In our tests on 11 semiconductors with no atom heavier than tellurium, r²SCAN's split-off energies were typically 5% under the measured ones (in Carrier and Wei, arXiv:cond-mat/0403409), while its gaps are usually too narrow, and its spin splittings have had only one test against measurement (Sakano et al., arXiv:1205.3005)."}, "notes": ["The bands, and so the gap, were made self-consistent with spin–orbit coupling, with no atom moved.", "The crystal has an inversion, which with time reversal keeps every level twofold, so no band's spins are split.", "Coordinates of k are in the reciprocal axes of the conventional cell.", "The remaining notes are on the crystal's structure and ground state.", "The gap in r²SCAN+rVV10 is typically 20 to 30% too narrow, by our tests."], "structure": {"cell": {"a": 16.985, "b": 8.548, "c": 8.12, "beta": 106.96}, "sites": [["N", "8f", 0.1028, 0.1383, 0.129], ["H", "8f", 0.0606, 0.2154, 0.0526], ["H", "8f", 0.0908, 0.133, 0.2475], ["H", "8f", 0.0941, 0.0288, 0.0705], ["H", "8f", 0.1635, 0.3139, 0.9168], ["H", "8f", 0.198, 0.2952, 0.2368], ["H", "8f", 0.1939, 0.1173, 0.9069], ["H", "8f", 0.2295, 0.0993, 0.2281], ["Zn", "4e", 0, 0.5219, 0.25], ["C", "8f", 0.1889, 0.1907, 0.1562], ["C", "8f", 0.2058, 0.2233, 0.9864], ["O", "8f", 0.0214, 0.3374, 0.5766], ["O", "8f", 0.0994, 0.415, 0.379], ["O", "8f", 0.093, 0.1434, 0.4609], ["S", "8f", 0.1039, 0.308, 0.5347]], "relaxed_in": "r²SCAN+rVV10", "starting_structure": "a measured one from the Crystallography Open Database"}, "values": {"r²SCAN_gap_without_the_coupling_eV": 5.19, "r²SCAN_gap_with_the_coupling_eV": 5.19, "valence_top_at": "near k = (0.22, 0.06, −0.33)", "conduction_bottom_at": "Γ", "valence_spin_splitting_meV": 0, "valence_spin_splitting_coefficient_α_eV_Å": 0, "conduction_spin_splitting_meV": 0, "conduction_spin_splitting_coefficient_α_eV_Å": 0}, "ground_state": {"method": "r²SCAN+rVV10", "program": "dft", "energy_above_hull_meV_per_atom": 144, "magnetic_order": "none"}, "notes_on_the_results": {"notes": ["Without the coupling, neither edge is a threefold level that lies clear of the other bands, so no split-off energy is given."]}, "run_times": {"this_property": ["r²SCAN single point, 2 runs (58 atoms): 9 s (24 k-points) and 16 s (75 k-points) on 16 vCPUs (AMD EPYC).", "r²SCAN single point with band energies, 2 runs (58 atoms, 24 k-points): 16 s (bands at 31 k-points) and 27 s (bands at 60 k-points) on 16 vCPUs (AMD EPYC).", "r²SCAN+SOC single point with band energies (58 atoms, 24 k-points, with a search for the band edges over many further k-points): 50 s on 16 vCPUs (AMD EPYC).", "Together these used 31 vCPU-minutes."]}}